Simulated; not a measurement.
{"formula": "CsSbSe2", "space_group": "P2_1/c", "property": "the band gap in LAK, TASK, mTASK or HLE17, semilocal stand-ins for a hybrid", "method": {"name": "a meta-GGA made for gaps, starting from the crystal as relaxed in r²SCAN+rVV10", "program": "VASP 6.6.1", "settings": {"functional": "mTASK"}, "run_in": "mTASK", "in_general": "Each meta-GGA is self-consistent on the ground state's structure and magnetic order, without spin–orbit coupling. Against measured gaps, our mean signed errors for s–p semiconductors and for insulators over 4.5 eV were: TASK +0.1 and −0.5 eV, mTASK +0.4 and +0.5, LAK −0.2 and −2.4, HLE17 −0.3 and −1.7, and r²SCAN −0.6 and −2.5. All were low for oxides with empty d shells, and TASK averaged −0.7 in oxides and fluorides. VASP gives the levels, and our own scripts find the band edges. Any check in GPAW calls Libxc through a wrapper of our own for LAK and HLE17, and makes some of its PAW files afresh.", "caveats": ["Where Na or a heavier alkali is a main cation, and any other metal is Bi or of groups 1 and 2, mTASK can make a gap far too wide."]}, "notes": ["Where Na or a heavier alkali is a main cation, and any other metal is Bi or of groups 1 and 2, mTASK can make a gap far too wide. TASK gives CsK₂Sb 2.9 eV, and mTASK 3.4, for a measured 1.2 (as quoted by Aryal et al., 2025). In our 19 such crystals to which r²SCAN gives under 3.5 eV, TASK lay 1.1 eV over HSE06 on average, though HSE06 may itself be too low."], "values": {"band_gap_in_mTASK_in_eV": 2.28, "excess_of_the_least_direct_gap_over_the_band_gap_in_mTASK_in_eV": 0.22}, "structure": {"cell": {"a": 7.569, "b": 10.193, "c": 7.477, "beta": 102.74}, "sites": [["Cs", "4e", 0.1655, 0.5614, 0.2881], ["Sb", "4e", 0.4096, 0.1692, 0.369], ["Se", "4e", 0.1725, 0.2477, 0.5453], ["Se", "4e", 0.3233, 0.5699, 0.7964]], "relaxed_in": "r²SCAN+rVV10", "starting_structure": "a measured one from the Crystallography Open Database"}, "notes_on_the_results": {"notes": ["Band gap in mTASK, by VASP, on the structure that r²SCAN+rVV10 gave: 2.28 eV, indirect, from a point near k = (0.07, 0, 0.33) to the zone-boundary point k = (0.5, 0, 0). The least direct gap is 2.50 eV, at a point near k = (0.37, 0.08, 0.03). Here k is in the reciprocal axes of the conventional cell.", "Band gap in r²SCAN+rVV10 itself, by our DFT code in the ground state: 1.54 eV, indirect, from a point near k = (0.01, 0, 0.37) to the zone-boundary point k = (0.5, 0, 0)."]}, "run_times": {"this_calculation": ["VASP, mTASK ground state and band-edge search (16 atoms, 16 k-points): 7.6 min on 16 vCPUs (Intel Xeon)."]}}